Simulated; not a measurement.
{"formula": "Na2LiUSe4", "space_group": "Fmmm", "property": "electric field gradients and quadrupole couplings", "method": {"name": "r²SCAN", "program": "dft", "known_error": "In our tests on 74 crystals, none a known magnet or with a U, 83 quadrupole couplings lay typically 10% from the measured ones, but small ones can be far off, and in four salts with nearly degenerate d orbitals Fe's Mössbauer splittings were mostly 1.6 to 3 times too large."}, "notes": ["The gradients are for atoms at rest. Vzz is the tensor's principal value of largest size. A coupling is the size of eQVzz/h, for the isotope's tabulated quadrupole moment Q (Stone, IAEA, INDC(NDS)-0833, 2021). A site's number counts its element's sites in the structure's order.", "Spin–orbit coupling is left out, which can move the gradients at and beside U. In our tests it moved some heavy elements' by next to nothing, and Bi's in Bi₂Se₃ by over half.", "The gradients are those of the magnetic state, whose order, uneven filling of the orbitals or slight distortion can give a site a gradient or an asymmetry that the structure's symmetry forbids. Where it makes a site's atoms differ, the largest is given. An NQR line leaves out the hyperfine field of that order, which would split it.", "The remaining notes are on the crystal's structure and ground state.", "A partly filled 5f shell has several states in r²SCAN, and a calculation can end in one that is up to 0.1 eV per atom above the lowest, with another gap and another ranking of the magnetic orders.", "The ground state's moments on uranium are the spins alone, without the orbital moments that spin–orbit coupling brings. The real moments on uranium, and their order, may be quite different, or they may vanish.", "r²SCAN puts the filled 5f levels of uranium too high and the empty ones too low, so the real gap may be much wider than r²SCAN's.", "With spin–orbit coupling a gap in r²SCAN is usually too narrow, so it needn't be nearer the real one than the gap without.", "r²SCAN can choose the wrong magnetic order, or give one to a crystal that really has none."], "caution": "Some of these results are doubtful; see the notes after them.", "structure": {"cell": {"a": 8.214, "b": 11.523, "c": 16.35}, "sites": [["Na", "8e", 0.25, 0.25, 0], ["Na", "8i", 0, 0, 0.1204], ["Li", "8f", 0.25, 0.25, 0.25], ["U", "8i", 0, 0, 0.3685], ["Se", "8d", 0.25, 0, 0.25], ["Se", "8g", 0.2747, 0, 0], ["Se", "16m", 0, 0.2306, 0.367]], "relaxed_in": "r²SCAN", "starting_structure": "a calculated one, made by putting other elements into a structure from the Materials Project or the Crystallography Open Database and relaxing it with the learned potential PET-OMat"}, "values": {"sites": {"Na1": {"Vzz_1e21_V_per_m2": -0.36, "asymmetry": 0.73, "Vzz_axis": "at 20° to its shortest bond (to Se)", "isotope": "23Na", "quadrupole_coupling_size_MHz": 0.904, "highest_NQR_line_MHz": 0.491}, "Na2": {"Vzz_1e21_V_per_m2": 0.3, "asymmetry": 0.43, "Vzz_axis": "along b (towards a neighbouring Se)", "isotope": "23Na", "quadrupole_coupling_size_MHz": 0.761, "highest_NQR_line_MHz": 0.392}, "Li": {"Vzz_1e21_V_per_m2": 0.035, "asymmetry": 0.47, "isotope": "7Li", "quadrupole_coupling_size_MHz": 0.034, "highest_NQR_line_MHz": 0.018}, "U": {"Vzz_1e21_V_per_m2": null}, "Se1": {"Vzz_1e21_V_per_m2": -4.77, "asymmetry": 0.5}, "Se2": {"Vzz_1e21_V_per_m2": -7.57, "asymmetry": 0.19}, "Se3": {"Vzz_1e21_V_per_m2": 1.04, "asymmetry": 0.96}}}, "ground_state": {"method": "r²SCAN", "program": "dft", "energy_above_hull_meV_per_atom": 28, "magnetic_order": "antiferromagnetic"}, "notes_on_the_results": {"notes": ["In 10²¹ V/m², Vzz comes out as −28.8 (asymmetry 0.25) at U. That isn't given as a value, since the f shell may be partly filled, and this calculation can't be relied on for which of its orbitals are filled.", "Where the asymmetry is near 1, Vzz's sign and axis say little."]}, "run_times": {"this_property": ["r²SCAN single point with electric field gradients (16 atoms, 135 k-points, spin-polarised): 1.7 min on 16 vCPUs (Intel Xeon)."]}}